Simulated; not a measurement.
{"formula": "V2MnIr3", "space_group": "Cmmm", "property": "magnetic ground state among collinear orders", "method": {"name": "r²SCAN", "program": "dft", "known_error": "On metals of V to Ni other than oxides and halides in our tests, it told rightly whether a magnet has a net moment or is an antiferromagnet in 82 of 96, made strong magnets' net moments 14% too large on average, and gave moments to 13 of 22 that have no magnetic order. Its competing phases and elements may have used any of our builds. Put on one zero, their energies agreed within 0.13 meV per atom in nine of ten, but about one magnetic run in fifty ended in another state."}, "notes": ["The moments are spins alone, and a site's is that within a sphere whose radius is about 0.4 of its atom's shortest bond.", "A label such as Ir1 counts that element's sites, in the structure's order.", "The values with spin–orbit coupling rest on a further run, with no atom moved and the spins started along c. All the others leave it out.", "Moments that are too large can reverse the polarisation's sign, as they do in iron.", "In our tests r²SCAN made most magnetic metals' net moments too large, a few by over half. A weak moment can be several times too large, and even a large one may not be real."], "caution": "Some of these results are doubtful; see the notes after them.", "values": {"magnetic_order": "ferrimagnetic", "kind_of_order_is_decided_in_this_method": true, "net_moment_μB_per_formula_unit": 1.28, "magnetisation_T": 0.18, "site_moments_μB": {"V": -1.02, "Mn": 3.38, "Ir1": 0.06, "Ir2": 0.05}, "spin_polarisation_at_fermi_level_percent": -25, "with_spin_orbit": {"sizes_of_spin_moments_μB": {"V": 1.0, "Mn": 3.37}, "net_spin_moment_μB_per_formula_unit": 1.33}, "without_it_on_the_same_k_points": {"sizes_of_spin_moments_μB": {"V": 1.02, "Mn": 3.38}, "net_spin_moment_μB_per_formula_unit": 1.3}, "list_of_orders": [{"order": "parallel spins on Mn with V opposed", "energy_meV_per_magnetic_atom": 0}, {"order": "spins opposed in none of the Mn–Mn pairs at 3.60 Å, none at 3.89 Å and half at 6.18 Å", "energy_meV_per_magnetic_atom": 39}, {"order": "spins opposed in none of the Mn–Mn pairs at 3.60 Å, none at 3.89 Å and all at 6.18 Å", "energy_meV_per_magnetic_atom": 75}, {"order": "spins opposed in all of the Mn–Mn pairs at 3.60 Å, none at 3.89 Å and none at 6.18 Å", "energy_meV_per_magnetic_atom": 84}]}, "structure": {"cell": {"a": 3.894, "b": 11.737, "c": 3.6}, "sites": [["V", "4i", 0, 0.3322, 0], ["Mn", "2a", 0, 0, 0], ["Ir", "2c", 0.5, 0, 0.5], ["Ir", "4j", 0, 0.1674, 0.5]], "relaxed_in": "r²SCAN", "starting_structure": "a calculated one from the Alexandria database"}, "ground_state": {"method": "r²SCAN", "program": "dft", "energy_above_hull_meV_per_atom": 11}, "notes_on_the_results": {"notes": ["By their coarse meshes of k-points, the list's energies can be several meV off.", "The polarisation is averaged over about 0.1 eV, and is negative since it favours the minority spin.", "Spins are parallel out to 2.74 Å, and opposed in all of the Mn–V pairs at 2.77 Å and in none of the Mn–Mn pairs at 3.60 Å.", "This is the lowest state found from eight collinear starts. The list's distances and energies, per V or Mn atom, are from rougher runs with fewer k-points, on the structure relaxed from parallel spins. With the two compared states relaxed and with the full k-points, the best other state of short period whose large spins aren't parallel (spins opposed in none of the pairs at 3.60 Å, none at 3.89 Å and all at 6.18 Å) lies 73 meV per V or Mn atom higher. An order that turns over less often, as with two layers up and two down, or unevenly, as with one spin in four, lies closer to parallel spins, at +37 meV per V or Mn atom with the full k-points, but isn't counted as the best other state. The list leaves out further states, from +93 up."]}}